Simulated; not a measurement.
{"formula": "Ba2Zn3Sb2O2", "space_group": "I4/mmm", "property": "Mössbauer parameters", "of": {"nucleus": "121Sb"}, "method": {"name": "r²SCAN", "program": "dft", "known_error": "In our tests its isomer shifts missed 16 measured ones by 0.5 mm/s on average, and its quadrupole couplings missed 83 measured ones of various elements, three of them Sb's, by 10% in the median."}, "notes": ["The parameters are for atoms at rest. Velocities are for the γ ray of 37.13 keV. The coupling is eQVzz, for the ground level's tabulated quadrupole moment Q of −543 mb (Stone, IAEA, INDC(NDS)-0833, 2021).", "The isomer shift is against InSb, from the density at the nucleus by a straight line that is fitted to the measured shifts of 16 sites. In our tests that line put InSb itself at +0.47 mm/s, and not at zero. How well it ranks similar crystals hasn't been tested.", "Spin–orbit coupling is left out, which can move the gradients at and beside Sb. In our tests it moved some heavy elements' by next to nothing, and Bi's in Bi₂Se₃ by over half."], "caution": "The crystal's structure or ground state is in some doubt; see the notes after the results.", "structure": {"cell": {"a": 4.298, "c": 20.866}, "sites": [["Ba", "4e", 0, 0, 0.4174], ["Zn", "2a", 0, 0, 0], ["Zn", "4d", 0, 0.5, 0.25], ["Sb", "4e", 0, 0, 0.171], ["O", "4c", 0, 0.5, 0]], "relaxed_in": "r²SCAN", "starting_structure": "a calculated one from the Alexandria database"}, "values": {"sites": {"Sb": {"isomer_shift_mm_per_s": 0.92, "quadrupole_coupling_mm_per_s": -2.39, "Vzz_1e21_V_per_m2": 5.46, "asymmetry": 0, "Vzz_axis": "along c"}}}, "ground_state": {"method": "r²SCAN", "program": "dft", "energy_above_hull_meV_per_atom": 65, "magnetic_order": "none"}, "notes_on_the_results": {"notes": ["By Löwdin's projections, Sb's valence shell holds 1.65 s and 4.36 p electrons, of which the p orbital along the axis of Vzz holds 1.46 electrons, and the two across it 1.45 each on average. These counts move charge from anions to cations, so they compare only between sites with like neighbours, and to about 0.03 electron. In our tests an imbalance of under 0.2 electron followed the gradient poorly. In a few test crystals an s electron was worth about −19 mm/s of shift, and a p electron +1.", "The remaining notes are on the crystal's structure and ground state.", "The ground state's bands, in r²SCAN, touch or overlap only slightly, and that functional can close a real gap."]}, "run_times": {"this_property": ["r²SCAN single point with electric field gradients, 2 runs (9 atoms): 10 s (1,125 k-points) and 16 s (2,048 k-points) on 16 vCPUs (AMD EPYC).", "r²SCAN single point (9 atoms, 512 k-points): 17 s on 4 vCPUs (AMD EPYC).", "Together these used 8.1 vCPU-minutes."]}}